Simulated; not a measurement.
{"series": "Guests put into the same voids of amorphous Zr₄₁Si₁₁N₄₈, in which only the guest changes", "guest": "Au", "host": "amorphous Zr₄₁Si₁₁N₄₈", "what": "One extra Au atom, put in turn into each cell's roomiest void and the roomiest that lies 4.5 Å or more from that, and the lowest way that was found out of the place in which it comes to rest. That can be the site of a host atom, which it has pushed away. These are single hops, often uphill or with neighbours moving too, and not a path across the film.", "method": "Plane-wave PAW DFT in our DFT code, in neutral cells at the host's own lattice, with a Gaussian smearing of 0.1 eV and no vibrational terms. r²SCAN relaxed the atoms to about 0.025 eV/Å, and ran climbing-image elastic bands to 0.06, at the one k-point (¼, ¼, ¼) and without the program's default test that a top has only one unstable direction. Its energies are single points with a search for lower electronic states, on a shifted 2×2×2 mesh, with a smooth cutoff centred on 510 eV, and are extrapolated to no smearing. PBEsol and RPBE have the same structures, scaled to the host's volume in that functional, with no relaxation or search of their own, so a very low barrier can come out negative. They start from r²SCAN's state, or for a foreign guest from V to Ni afresh, with a moment on it.", "search": "The learned potential PET-MAD-S 1.6 let the guest fall, up to six times, to any lower state that it found within 2 Å or behind a barrier under 0.3 eV. It then pulled it in up to 16 directions until it rested in a well 2 Å or more away, and relaxed up to six of those paths. r²SCAN ran up to four of the lowest. From r²SCAN's start, another learned potential then made bands to up to 32 points around the guest, and r²SCAN ran up to three of the lowest. Where r²SCAN met a lower start, both searches proposed again from there, for up to six rounds in all. r²SCAN's lowest band from the last start that moves the guest 1.8 Å or more is given, with any that ends in a well preferred. In 1 of the voids a like guest's result pointed to a much lower path or site, so its path, or its whole structure with this guest in its place, was tried too, with more rounds from any lower start. ", "definitions": "The solution energy is the cell's with the guest, less the host's and that of an atom of the guest's element. Where the host relaxed to a lower state once the guest was taken out, that state is the reference (host_settled_by_eV). The barrier is the path's top over its start, and the top over the element is the sum of those two. Any settling of the glass along the path counts in its top and end. Where the guest's resting place includes the chief moves of a still lower state, which the same cell reached once a guest was taken out in another run, that one is the reference (host_settled_in_another_run_by_eV). An element's reference is its crystal, relaxed in each functional: face-centred cubic Au. A rate is (kT/h) exp(−barrier/kT), with that prefactor assumed, for a guest that is already at the start. It ignores the hop back, and so is no rate of diffusion. Neighbours lie within 0.45 Å of the sum of the two covalent radii. Charges and volumes are Bader's, and are null where the program warned of unstable basins at or beside the guest, and for Be, whose charges proved erratic. Moments are Hirshfeld's, and in a host that is otherwise no magnet a small one on the cell alone may be an artefact. atoms_near lists those within 3.6 Å of the guest, by their x, y and z from it in Å. band is at the one k-point, and gives each image's distance of the guest from its start in Å, and its energy in eV. Of the other bands, an unfinished one was usually stopped as too high, so its top is no saddle, and one to no well ends under 0.05 eV below its top. band's_warnings are the program's own codes. estimated_change_at_a_relaxed_volume_eV comes from the pressures and the bulk modulus, and isn't included in any value.", "lab_check": "This missed its check. It rests on three loose measurements of Cu's activation energy, with a mark of 25% on average. The last probably includes the energy of solution, and our mean top over the element is 58% under it. We found no value that we could use for amorphous Ta–N, Ta–Si–N, Ti–Si–N, W–N or a carbide. In 32 scored cases in metallic glasses the same barrier was on average 53% off, and too low in all. So these single hops' barriers and rates shouldn't be taken for those of long-range diffusion. No solution energy was checked.", "known_errors": "Sites differ, so in nitrides and carbides a case's mean solution energy has a standard error of about 0.24 eV (34% of its typical size), and its mean barrier one of 0.23 eV (18%). In other hosts those are 0.16 eV (26%) and 0.18 eV (16%). A missed path leaves a barrier too high, and a missed site leaves a solution energy too high and usually its barrier too low. A settling of the glass that no run exposed counts as binding, and leaves a solution energy too low. The later rounds of the search lowered the first round's top by over 0.1 eV in 161 of 791 voids. In 5% of hops the motion across the top is chiefly the host's, so the barrier of the guest's own step may differ. In 15 cases, a search twice as hard from another seed moved 90 solution energies by a mean of 0.24 eV (31% of their mean size): 22 down and 14 up by over 0.1 eV, and at worst by 2.0. It moved 88 barriers by a mean of 0.29 eV (22% of their mean size): 22 down and 24 up by over 0.1 eV, and at worst by 2.5. It moved those 15 cases' mean barriers by a mean of 0.16 eV (12% of their mean size). Going from the one k-point to the mesh moved 1309 barriers of voids and vacancies by a mean of 0.05 eV (5% of their mean size), and a 3×3×3 mesh then moved 16 voids' barriers by a mean of 0.02 eV (1% of their mean size). VASP's r²SCAN, on the same structures, differed from 23 barriers by a mean of 0.005 eV (0.5% of their mean size). The test of a top's order left 13 voids' barriers unchanged, 12 of them in metallic glasses. Three more, in trial cells of nitrides, gave no comparison, as the repeat found a lower start. No larger cell was tried.", "the_host": {"cells": "3 periodic cells with no surface, chosen from four or five for a low energy and no strong Bragg peak, though so small a cell can be partly ordered or demixed. Learned potentials quenched them from the melt (NEP89, under 1 GPa, at about 100 and 500 K/ps; PET-MAD-S 1.6 at about 200 K/ps), with springs to keep hot anions from pairing. The learned PET-MAD-S 1.6 annealed each briefly and kept whichever of 430 or more local disturbances, swaps of unlike atoms among them, lowered it, and r²SCAN relaxed it to about zero stress. Such a glass can still settle further, and a deposited film can be more porous, less pure or crystalline.", "atoms_in_a_cell": {"N": 54, "Si": 12, "Zr": 46}, "in_r²SCAN_without_spin": {"density_g_cm3": 5.44, "one_cell's_rough_bulk_modulus_GPa": 140, "states_at_the_Fermi_level_per_eV_and_atom": 0.15}}, "over_the_voids": {"solution_energy_eV": {"count": 6, "mean": {"r²SCAN": 0.43, "PBEsol": 0.34, "RPBE": 0.56}, "r²SCAN's_range": [-0.2, 1.12], "r²SCAN's_standard_error": 0.24, "methods'_agreement_beyond_0.05_eV": {"on_each_member's_sign": {"agree": 3, "disagree": 1, "too_close_to_tell": 2}, "on_each_pair's_order": {"agree": 12, "disagree": 1, "too_close_to_tell": 2}}}, "barrier_eV": {"count": 6, "mean": {"r²SCAN": 0.96, "PBEsol": 0.85, "RPBE": 0.85}, "r²SCAN's_range": [0.53, 1.53], "r²SCAN's_standard_error": 0.14, "methods'_agreement_beyond_0.05_eV": {"on_each_member's_sign": {"agree": 6, "disagree": 0}, "on_each_pair's_order": {"agree": 11, "disagree": 2, "too_close_to_tell": 2}}}, "top_over_the_element_eV": {"count": 6, "mean": {"r²SCAN": 1.39, "PBEsol": 1.19, "RPBE": 1.42}, "r²SCAN's_range": [0.83, 1.73], "r²SCAN's_standard_error": 0.14, "methods'_agreement_beyond_0.05_eV": {"on_each_member's_sign": {"agree": 6, "disagree": 0}, "on_each_pair's_order": {"agree": 14, "disagree": 0, "too_close_to_tell": 1}}}}, "voids": [{"cell": 1, "solution_energy_eV": {"r²SCAN": 0.96, "PBEsol": 0.93, "RPBE": 1.15}, "barrier_eV": {"r²SCAN": 0.77, "PBEsol": 0.68, "RPBE": 0.76}, "top_over_the_element_eV": {"r²SCAN": 1.73, "PBEsol": 1.61, "RPBE": 1.91}, "end_over_start_eV": {"r²SCAN": 0.27, "PBEsol": 0.12, "RPBE": 0.32}, "log10_of_the_hop's_rate_per_s": {"100 °C": {"r²SCAN": 2.5, "PBEsol": 3.7, "RPBE": 2.7, "spread": 1.2}, "400 °C": {"r²SCAN": 7.4, "PBEsol": 8.0, "RPBE": 7.5, "spread": 0.6}}, "in_r²SCAN": {"start's_distance_from_the_void_Å": 2.0, "at_the_start": {"neighbours": {"Si": {"count": 1, "shortest_Å": 2.68, "mean_Å": 2.68}, "Zr": {"count": 6, "shortest_Å": 2.65, "mean_Å": 2.94}}, "charge_e": -0.98, "volume_Å³": 25.0, "moment_μB": 0.0, "atoms_near": "Zr -1.87 1.88 -0.09; Si -1.17 0.49 2.36; Zr 0.86 -2.60 0.22; Zr 1.00 -0.99 -2.56; N 0.43 2.93 -0.29; N -1.15 -2.68 0.67; N 2.17 -1.47 1.44; Zr 0.80 2.36 1.70; Zr 2.05 1.85 -1.24; Si 3.01 -0.41 0.38; N 2.79 -0.34 -1.30; N 2.64 1.21 1.10; N -3.16 0.26 -0.48; Zr -2.81 -1.35 0.97; N 0.33 0.46 3.30; N -0.23 -2.71 -2.08"}, "host_atoms_displaced_over_1_Å_at_the_start": {}, "rise_in_the_cell's_pressure_on_insertion_GPa": 0.7, "estimated_change_at_a_relaxed_volume_eV": {"solution_energy": -0.02, "barrier": 0.01}, "at_the_top": {"neighbours": {"Zr": {"count": 5, "shortest_Å": 2.61, "mean_Å": 2.98}}, "charge_e": -0.82, "volume_Å³": 26.1, "moment_μB": 0.0, "atoms_near": "Zr 1.87 -1.44 -1.11; N -1.48 2.11 -0.65; Zr -1.18 1.80 1.64; N -2.59 0.23 1.16; N 0.38 -2.88 -0.51; Zr 2.59 1.71 0.35; Si 0.42 -0.08 -3.10; Zr -2.99 0.42 -0.91; N 0.97 2.70 1.32; Zr 1.34 -2.43 1.78; Si 1.51 1.97 -2.24; N 3.39 -0.58 0.25; N -0.62 -2.70 2.24; Zr -0.98 -2.57 -2.30"}, "moving_most_across_the_top": "the guest", "at_the_end": {"neighbours": {"N": {"count": 1, "shortest_Å": 2.27, "mean_Å": 2.27}, "Si": {"count": 2, "shortest_Å": 2.54, "mean_Å": 2.59}, "Zr": {"count": 7, "shortest_Å": 2.6, "mean_Å": 3.06}}, "charge_e": -1.18, "volume_Å³": 26.5, "moment_μB": 0.0}, "jump_Å": 2.51, "neighbours_left_behind": 4, "other_atoms_that_moved_over_1_Å": [], "band": [[0.0, 0.0], [0.1, 0.1], [0.4, 0.26], [1.1, 0.48], [1.4, 0.51], [1.7, 0.73], [2.2, 0.38], [2.5, 0.23]], "other_bands'_tops_eV": ["0.73", "2.16", "2.29 (unfinished)"], "moved_with_spin": false, "rise_in_the_cell's_pressure_from_start_to_top_GPa": -0.35}}, {"cell": 1, "solution_energy_eV": {"r²SCAN": 0.77, "PBEsol": 0.58, "RPBE": 0.9}, "barrier_eV": {"r²SCAN": 0.85, "PBEsol": 0.89, "RPBE": 0.74}, "top_over_the_element_eV": {"r²SCAN": 1.63, "PBEsol": 1.47, "RPBE": 1.64}, "end_over_start_eV": {"r²SCAN": 0.49, "PBEsol": 0.43, "RPBE": 0.37}, "log10_of_the_hop's_rate_per_s": {"100 °C": {"r²SCAN": 1.4, "PBEsol": 0.9, "RPBE": 2.9, "spread": 2.0}, "400 °C": {"r²SCAN": 6.8, "PBEsol": 6.5, "RPBE": 7.6, "spread": 1.1}}, "host_settled_by_eV": {"r²SCAN": 0.08}, "in_r²SCAN": {"start's_distance_from_the_void_Å": 0.1, "at_the_start": {"neighbours": {"Zr": {"count": 7, "shortest_Å": 2.74, "mean_Å": 2.96}}, "charge_e": -0.81, "volume_Å³": 23.1, "moment_μB": 0.0, "atoms_near": "Zr -0.01 0.63 2.67; N 1.66 -0.63 2.12; N 1.08 2.10 1.51; N -2.15 -1.70 -0.61; Zr -2.12 0.34 -1.83; Zr 1.88 -2.08 0.53; Zr 1.07 0.54 -2.67; Si -0.87 -2.18 -1.77; N -0.60 -0.86 -2.83; Zr -2.82 -0.36 1.07; N -2.45 1.82 -0.03; N 2.58 1.22 -1.09; Zr 2.84 0.88 1.03; Zr 1.13 2.97 -0.61; N 0.29 -3.12 -0.88; N -0.43 2.21 -2.37"}, "host_atoms_displaced_over_1_Å_at_the_start": {"Zr": 1}, "rise_in_the_cell's_pressure_on_insertion_GPa": 0.62, "estimated_change_at_a_relaxed_volume_eV": {"solution_energy": -0.01, "barrier": -0.06}, "at_the_top": {"neighbours": {"N": {"count": 1, "shortest_Å": 2.47, "mean_Å": 2.47}, "Si": {"count": 1, "shortest_Å": 2.31, "mean_Å": 2.31}, "Zr": {"count": 4, "shortest_Å": 2.62, "mean_Å": 2.78}}, "charge_e": -1.21, "volume_Å³": 26.4, "moment_μB": 0.0, "atoms_near": "Si -1.06 -1.37 1.53; N 2.20 0.90 0.68; Zr 0.42 2.27 1.24; N -1.77 -0.20 -1.96; Zr 2.46 -0.64 -0.91; Zr -2.52 1.14 -0.30; N 0.75 -1.67 -2.24; Zr -1.21 -2.53 -1.07; Si -0.46 -0.76 -3.06; N -1.78 2.18 1.52; Zr 1.28 -2.93 1.59"}, "moving_most_across_the_top": "the guest", "at_the_end": {"neighbours": {"N": {"count": 1, "shortest_Å": 2.13, "mean_Å": 2.13}, "Si": {"count": 1, "shortest_Å": 2.23, "mean_Å": 2.23}, "Zr": {"count": 5, "shortest_Å": 2.69, "mean_Å": 2.89}}, "charge_e": -1.39, "volume_Å³": 27.0, "moment_μB": 0.0}, "jump_Å": 3.46, "neighbours_left_behind": 5, "other_atoms_that_moved_over_1_Å": [], "band": [[0.0, 0.0], [0.8, 0.62], [1.6, 0.76], [2.0, 0.88], [2.5, 0.65], [3.0, 0.54], [3.5, 0.54]], "other_bands'_tops_eV": ["0.88", "1.70 (unfinished)", "1.71 (unfinished)", "1.81 (unfinished)"], "moved_with_spin": false, "rise_in_the_cell's_pressure_from_start_to_top_GPa": 0.85}}, {"cell": 2, "solution_energy_eV": {"r²SCAN": 0.06, "PBEsol": -0.08, "RPBE": 0.26}, "barrier_eV": {"r²SCAN": 1.12, "PBEsol": 0.97, "RPBE": 0.84}, "top_over_the_element_eV": {"r²SCAN": 1.18, "PBEsol": 0.89, "RPBE": 1.11}, "end_over_start_eV": {"r²SCAN": 0.81, "PBEsol": 0.7, "RPBE": 0.58}, "log10_of_the_hop's_rate_per_s": {"100 °C": {"r²SCAN": -2.2, "PBEsol": -0.2, "RPBE": 1.5, "spread": 3.7}, "400 °C": {"r²SCAN": 4.8, "PBEsol": 5.9, "RPBE": 6.8, "spread": 2.0}}, "in_r²SCAN": {"start's_distance_from_the_void_Å": 0.6, "at_the_start": {"neighbours": {"Si": {"count": 2, "shortest_Å": 2.42, "mean_Å": 2.43}, "Zr": {"count": 7, "shortest_Å": 2.88, "mean_Å": 3.18}}, "charge_e": -1.18, "volume_Å³": 25.4, "moment_μB": 0.0, "cell's_moment_μB": 0.5, "atoms_near": "Si 0.97 2.01 -0.94; Si 1.59 -1.76 -0.59; N -2.21 -0.40 -1.42; Zr -2.56 1.30 -0.21; Zr 2.77 0.61 0.73; Zr -0.26 -0.54 2.90; N -1.74 -1.77 1.90; N 1.97 -1.11 2.43; N -0.59 1.48 2.91; Zr -1.10 0.73 -3.07; Zr 2.06 -0.01 -2.63; Zr -2.47 -2.28 -0.17; Zr -0.03 3.02 1.67"}, "host_atoms_displaced_over_1_Å_at_the_start": {}, "rise_in_the_cell's_pressure_on_insertion_GPa": 0.36, "estimated_change_at_a_relaxed_volume_eV": {"solution_energy": 0.0, "barrier": -0.01}, "at_the_top": {"neighbours": {"Si": {"count": 1, "shortest_Å": 2.38, "mean_Å": 2.38}, "Zr": {"count": 5, "shortest_Å": 2.85, "mean_Å": 3.21}}, "charge_e": -1.01, "volume_Å³": 28.1, "moment_μB": 0.0, "atoms_near": "Si 2.14 -0.20 1.03; Zr 1.37 1.14 -2.23; Zr -0.54 -1.66 -2.45; N -1.80 -2.27 -0.97; N -2.23 -0.44 2.15; N -2.84 0.79 -1.14; Si 0.02 3.15 -0.47; Zr -3.13 -1.08 0.16; Zr 2.24 2.37 1.00; N -0.15 -2.54 2.30; Zr -0.42 -3.41 0.29; N -0.53 0.32 -3.42; Si 1.37 -1.77 2.77; Zr 2.53 -2.51 -0.46; Si 3.49 0.12 -0.87"}, "moving_most_across_the_top": "the guest", "at_the_end": {"neighbours": {"Si": {"count": 2, "shortest_Å": 2.58, "mean_Å": 2.68}, "Zr": {"count": 5, "shortest_Å": 2.78, "mean_Å": 2.96}}, "charge_e": -1.33, "volume_Å³": 29.3, "moment_μB": 0.0}, "jump_Å": 2.37, "neighbours_left_behind": 6, "other_atoms_that_moved_over_1_Å": ["Si 2.7"], "band": [[0.0, 0.0], [0.1, 0.14], [0.5, 0.5], [0.7, 0.65], [0.9, 0.93], [1.4, 1.07], [2.1, 0.95], [2.4, 0.75]], "other_bands'_tops_eV": ["1.74", "1.43 (unfinished)", "1.46 (unfinished)", "1.63 (unfinished)", "3.42 (unfinished)"], "moved_with_spin": false, "rise_in_the_cell's_pressure_from_start_to_top_GPa": 0.3}}, {"cell": 2, "solution_energy_eV": {"r²SCAN": -0.2, "PBEsol": -0.32, "RPBE": -0.05}, "barrier_eV": {"r²SCAN": 1.53, "PBEsol": 1.47, "RPBE": 1.39}, "top_over_the_element_eV": {"r²SCAN": 1.32, "PBEsol": 1.15, "RPBE": 1.35}, "end_over_start_eV": {"r²SCAN": 0.96, "PBEsol": 0.79, "RPBE": 0.89}, "log10_of_the_hop's_rate_per_s": {"100 °C": {"r²SCAN": -7.8, "PBEsol": -6.9, "RPBE": -5.9, "spread": 1.9}, "400 °C": {"r²SCAN": 1.7, "PBEsol": 2.2, "RPBE": 2.7, "spread": 1.0}}, "in_r²SCAN": {"start's_distance_from_the_void_Å": 0.5, "at_the_start": {"neighbours": {"Si": {"count": 2, "shortest_Å": 2.42, "mean_Å": 2.46}, "Zr": {"count": 4, "shortest_Å": 2.91, "mean_Å": 3.03}}, "charge_e": -0.85, "volume_Å³": 24.7, "moment_μB": 0.0, "cell's_moment_μB": 0.7, "atoms_near": "Si -0.63 0.68 -2.23; Si -0.52 -0.83 2.30; Zr 2.04 -1.83 0.96; N -1.97 -0.47 -2.12; Zr -1.35 1.72 2.05; N -0.69 2.36 -1.71; Zr 2.88 1.08 0.20; N 0.70 -2.99 -0.42; Zr -1.24 -2.54 -1.38; N 2.92 -0.88 -0.88; N 2.53 0.00 1.94; Si 0.06 3.22 -0.35; N 1.60 2.88 0.43; N -3.14 0.88 0.73; N -2.26 -2.44 0.55"}, "host_atoms_displaced_over_1_Å_at_the_start": {}, "rise_in_the_cell's_pressure_on_insertion_GPa": 0.66, "estimated_change_at_a_relaxed_volume_eV": {"solution_energy": -0.01, "barrier": -0.02}, "at_the_top": {"neighbours": {"Si": {"count": 1, "shortest_Å": 2.31, "mean_Å": 2.31}, "Zr": {"count": 5, "shortest_Å": 2.79, "mean_Å": 3.07}}, "charge_e": null, "moment_μB": 0.0, "atoms_near": "Si -2.27 0.23 -0.36; N -2.02 1.71 0.49; N 1.83 -1.61 1.25; Zr 2.66 -0.56 -0.63; N 2.38 1.50 0.48; Zr 1.78 0.40 2.28; Zr -0.29 -1.38 -2.66; Zr 0.78 -2.99 -0.18; N 1.64 -1.91 -1.90; N -1.15 -2.74 -1.28; Si 0.39 1.33 -2.96; N 0.39 2.16 2.50; Si -1.16 2.57 1.78; N -3.12 -1.19 0.04; Si -2.04 0.77 -2.55; Zr -0.88 3.19 -1.18"}, "moving_most_across_the_top": "the guest", "at_the_end": {"neighbours": {"N": {"count": 1, "shortest_Å": 2.51, "mean_Å": 2.51}, "Si": {"count": 2, "shortest_Å": 2.37, "mean_Å": 2.47}, "Zr": {"count": 6, "shortest_Å": 2.69, "mean_Å": 3.07}}, "charge_e": -1.05, "volume_Å³": 23.9, "moment_μB": 0.0}, "jump_Å": 3.35, "neighbours_left_behind": 4, "other_atoms_that_moved_over_1_Å": [], "band": [[0.0, 0.0], [0.6, 0.43], [1.4, 0.75], [2.0, 0.81], [2.5, 1.44], [3.0, 1.11], [3.4, 0.9]], "other_bands'_tops_eV": ["1.44", "4.31 (unfinished)", "5.08 (unfinished)"], "moved_with_spin": false, "rise_in_the_cell's_pressure_from_start_to_top_GPa": 0.39}}, {"cell": 3, "solution_energy_eV": {"r²SCAN": 1.12, "PBEsol": 0.95, "RPBE": 1.14}, "barrier_eV": {"r²SCAN": 0.53, "PBEsol": 0.38, "RPBE": 0.48}, "top_over_the_element_eV": {"r²SCAN": 1.65, "PBEsol": 1.34, "RPBE": 1.62}, "end_over_start_eV": {"r²SCAN": -0.06, "PBEsol": 0.02, "RPBE": -0.09}, "log10_of_the_hop's_rate_per_s": {"100 °C": {"r²SCAN": 5.8, "PBEsol": 7.7, "RPBE": 6.4, "spread": 1.9}, "400 °C": {"r²SCAN": 9.2, "PBEsol": 10.3, "RPBE": 9.6, "spread": 1.1}}, "in_r²SCAN": {"start's_distance_from_the_void_Å": 2.0, "at_the_start": {"neighbours": {"N": {"count": 1, "shortest_Å": 2.18, "mean_Å": 2.18}, "Si": {"count": 2, "shortest_Å": 2.47, "mean_Å": 2.57}, "Zr": {"count": 5, "shortest_Å": 2.77, "mean_Å": 3.09}}, "charge_e": -0.82, "volume_Å³": 25.1, "moment_μB": 0.0, "atoms_near": "N -1.02 1.15 1.56; Si 1.07 1.51 -1.64; Si -2.35 -0.02 1.27; Zr 0.72 -1.15 -2.42; Zr 1.78 -2.14 0.65; N -0.11 0.92 -2.79; Zr 0.68 2.49 1.44; N -0.12 -2.57 1.83; N -2.78 -1.54 0.37; N 2.00 -1.00 2.38; N 2.86 -1.27 -0.96; N 0.29 -3.06 -1.23; Zr -1.23 -3.17 0.24; Zr -0.16 -0.84 3.36"}, "host_atoms_displaced_over_1_Å_at_the_start": {}, "rise_in_the_cell's_pressure_on_insertion_GPa": 1.31, "estimated_change_at_a_relaxed_volume_eV": {"solution_energy": -0.06, "barrier": 0.05}, "at_the_top": {"neighbours": {"Si": {"count": 2, "shortest_Å": 2.44, "mean_Å": 2.55}, "Zr": {"count": 6, "shortest_Å": 3.01, "mean_Å": 3.28}}, "charge_e": -0.64, "volume_Å³": 24.3, "moment_μB": 0.0, "atoms_near": "Si 2.12 1.01 -0.65; N -2.00 0.12 -1.58; Si -1.13 -0.65 2.32; N 1.46 0.34 -2.21; N 0.39 0.14 2.66; N -1.53 -2.08 1.29; Si 0.47 2.88 -0.24; Zr 1.91 -1.69 -1.59; N -2.41 0.43 1.94; Zr -0.57 -0.33 -3.11; Zr -2.01 2.23 -1.32; Zr 1.74 1.75 2.19; Zr -3.12 -1.23 -0.62; Zr -1.45 2.43 2.03"}, "moving_most_across_the_top": "the guest", "at_the_end": {"neighbours": {"N": {"count": 1, "shortest_Å": 2.42, "mean_Å": 2.42}, "Si": {"count": 2, "shortest_Å": 2.44, "mean_Å": 2.53}, "Zr": {"count": 4, "shortest_Å": 2.77, "mean_Å": 3.0}}, "charge_e": -0.79, "volume_Å³": 23.1, "moment_μB": 0.0}, "jump_Å": 2.11, "neighbours_left_behind": 6, "other_atoms_that_moved_over_1_Å": [], "band": [[0.0, 0.0], [0.1, 0.04], [0.1, 0.04], [0.7, 0.24], [1.5, 0.56], [1.9, 0.22], [2.1, -0.05]], "other_bands'_tops_eV": ["0.56", "0.67", "0.56 (to no well)", "0.79 (unfinished)", "0.81 (unfinished)"], "moved_with_spin": false, "rise_in_the_cell's_pressure_from_start_to_top_GPa": -0.69}}, {"cell": 3, "solution_energy_eV": {"r²SCAN": -0.13, "PBEsol": 0.0, "RPBE": -0.03}, "barrier_eV": {"r²SCAN": 0.96, "PBEsol": 0.68, "RPBE": 0.91}, "top_over_the_element_eV": {"r²SCAN": 0.83, "PBEsol": 0.67, "RPBE": 0.88}, "end_over_start_eV": {"r²SCAN": 0.84, "PBEsol": 0.63, "RPBE": 0.82}, "log10_of_the_hop's_rate_per_s": {"100 °C": {"r²SCAN": -0.1, "PBEsol": 3.8, "RPBE": 0.6, "spread": 3.9}, "400 °C": {"r²SCAN": 6.0, "PBEsol": 8.1, "RPBE": 6.3, "spread": 2.1}}, "host_settled_in_another_run_by_eV": {"r²SCAN": 0.19}, "in_r²SCAN": {"start's_distance_from_the_void_Å": 1.2, "at_the_start": {"neighbours": {"Si": {"count": 1, "shortest_Å": 2.74, "mean_Å": 2.74}, "Zr": {"count": 5, "shortest_Å": 2.74, "mean_Å": 3.1}}, "charge_e": -0.88, "volume_Å³": 27.8, "moment_μB": 0.0, "atoms_near": "N 2.23 -1.06 -0.59; Si -1.52 -0.76 2.14; Zr -2.68 -0.31 -0.48; Zr 2.36 0.76 -1.58; Zr -1.71 1.92 1.62; Zr 2.42 -1.35 1.64; N 2.24 2.40 -0.15; N 2.10 0.57 2.49; N -2.15 -0.42 -2.53; N -0.55 -3.20 -0.85; Zr 1.52 -3.16 -0.50; N -0.92 3.43 0.23; Zr -1.00 -2.19 -2.64"}, "host_atoms_displaced_over_1_Å_at_the_start": {"N": 1, "Si": 1, "Zr": 2}, "rise_in_the_cell's_pressure_on_insertion_GPa": 1.3, "estimated_change_at_a_relaxed_volume_eV": {"solution_energy": -0.04, "barrier": -0.04}, "at_the_top": {"neighbours": {"Si": {"count": 2, "shortest_Å": 2.37, "mean_Å": 2.38}, "Zr": {"count": 4, "shortest_Å": 2.74, "mean_Å": 2.86}}, "charge_e": -1.47, "volume_Å³": 27.7, "moment_μB": 0.0, "atoms_near": "Si -2.08 0.93 0.65; Si 0.39 -2.31 0.51; Zr 2.62 0.65 -0.45; Zr 0.32 1.87 2.10; Zr -2.14 -1.83 -0.74; Zr 1.39 -1.48 -2.16; Si 0.54 -1.30 2.63; N -0.71 -1.67 -2.44; N 2.00 2.21 0.85; N 2.19 0.54 -2.64"}, "moving_most_across_the_top": "the guest", "at_the_end": {"neighbours": {"Si": {"count": 3, "shortest_Å": 2.36, "mean_Å": 2.42}, "Zr": {"count": 4, "shortest_Å": 2.74, "mean_Å": 2.89}}, "charge_e": -1.7, "volume_Å³": 27.4, "moment_μB": 0.0}, "jump_Å": 2.73, "neighbours_left_behind": 3, "other_atoms_that_moved_over_1_Å": ["N 1.1"], "band": [[0.0, 0.0], [0.0, 0.02], [0.0, 0.12], [0.1, 0.13], [0.2, 0.18], [0.7, 0.39], [1.1, 0.33], [1.4, 0.32], [1.7, 0.57], [2.2, 0.88], [2.7, 0.77]], "other_bands'_tops_eV": ["1.04 (to no well)", "1.46 (unfinished)", "1.66 (unfinished)", "2.61 (unfinished)"], "moved_with_spin": false, "rise_in_the_cell's_pressure_from_start_to_top_GPa": 0.4}}], "run_times": ["a search for paths on the learned potential PET-MAD-S 1.6 (113 atoms): 2,638 s on 16 vCPUs (AMD EPYC).", "r²SCAN relaxations and elastic bands in our DFT code, for a guest in a void, 15 runs (113 atoms): 23 to 105 s each on one H100.", "searches for saddles and their ends with a learned potential, and not DFT, 7 runs (113 atoms): 44 to 133 s each on one shared H100.", "searches for lower electronic states, and single points in r²SCAN, PBEsol and RPBE, in our DFT code, 7 runs (112 to 113 atoms): 28 to 98 s each on one H100.", "a search for paths on the learned potential PET-MAD-S 1.6 (113 atoms): 1,860 s on 4 vCPUs (AMD EPYC 9755).", "r²SCAN relaxation of an element's crystal in our DFT code (1 atoms): 7 s on 8 vCPUs (AMD EPYC).", "PBEsol relaxation of an element's crystal in our DFT code (1 atoms): 7 s on 8 vCPUs (AMD EPYC).", "RPBE relaxation of an element's crystal in our DFT code (1 atoms): 7 s on 8 vCPUs (AMD EPYC).", "searches for lower electronic states, and single points in r²SCAN, PBEsol and RPBE, in our DFT code, 3 runs (112 atoms): 25 to 44 s each on one H200."]}